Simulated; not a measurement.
{"formula": "RbK2Na3Br6", "space_group": "C2/m", "property": "spin–orbit splittings at the band edges", "method": {"name": "r²SCAN with spin–orbit coupling", "program": "dft", "known_error": "In our tests on 11 semiconductors with no atom heavier than tellurium, r²SCAN's split-off energies were typically 5% under the measured ones (in Carrier and Wei, arXiv:cond-mat/0403409), while its gaps are usually too narrow, and its spin splittings have had only one test against measurement (Sakano et al., arXiv:1205.3005)."}, "notes": ["The bands, and so the gap, were made self-consistent with spin–orbit coupling, with no atom moved.", "The crystal has an inversion, which with time reversal keeps every level twofold, so no band's spins are split.", "The remaining notes are on the crystal's structure and ground state.", "The gap of a halide in r²SCAN+rVV10 is typically 25 to 35% too narrow, by our tests."], "caution": "Some of these results are doubtful; see the notes after them.", "values": {"r²SCAN_gap_without_the_coupling_eV": 4.97, "r²SCAN_gap_with_the_coupling_eV": 4.81, "valence_top_at": "Γ", "conduction_bottom_at": "Γ", "valence_spin_splitting_meV": 0, "valence_spin_splitting_coefficient_α_eV_Å": 0, "conduction_spin_splitting_meV": 0, "conduction_spin_splitting_coefficient_α_eV_Å": 0}, "structure": {"cell": {"a": 19.425, "b": 4.398, "c": 8.944, "beta": 104.45}, "sites": [["Rb", "2a", 0, 0, 0], ["K", "4i", 0.333, 0, 0.6657], ["Na", "2c", 0, 0, 0.5], ["Na", "4i", 0.3335, 0, 0.1688], ["Br", "4i", 0.1613, 0, 0.5971], ["Br", "4i", 0.1757, 0, 0.0707], ["Br", "4i", 0.4939, 0, 0.2745]], "relaxed_in": "r²SCAN+rVV10", "starting_structure": "a calculated one from the Alexandria database"}, "ground_state": {"method": "r²SCAN+rVV10", "program": "dft", "energy_above_hull_meV_per_atom": 21, "magnetic_order": "none"}, "notes_on_the_results": {"notes": ["Without the coupling, the valence edge at Γ has three levels within 15 meV. With it, the second pair of levels there lies 9.1 meV lower than the first, and the third 250 meV lower. The closest fit to one threefold level has a split-off energy of 246 meV. That doesn't count as a value, since without the coupling another level lies only 217 meV beyond them, and may be among those pairs.", "Without the coupling, the conduction edge isn't a threefold level that lies clear of the other bands, so it gets no split-off energy."]}, "run_times": {"this_property": ["r²SCAN single point, 2 runs (12 atoms): 12 s (24 k-points) and 18 s (120 k-points) on 4 vCPUs (Intel Xeon).", "r²SCAN single point with band energies (12 atoms, 24 k-points, bands at 64 k-points): 9 s on 16 vCPUs (Intel Xeon).", "r²SCAN single point with band energies (12 atoms, 24 k-points, bands at 5 k-points): 17 s on 4 vCPUs (Intel Xeon).", "r²SCAN+SOC single point with band energies (12 atoms, 24 k-points, with a search for the band edges over many further k-points): 12 s on 16 vCPUs (Intel Xeon).", "Together these used 8.7 vCPU-minutes."]}}